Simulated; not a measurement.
{"formula": "Nb1.167V3.833Se4", "space_group": "I4/m", "property": "random alloy", "of": {"alloy": "(Nb1-xVx)5Se4", "x": 0.767}, "method": {"name": "r²SCAN on a special quasirandom cell of 54 atoms, at 0 K and without the entropy of mixing", "program": "The DFT code, and icet 4.0 for the arrangement", "known_error": "We have no test on such alloys, and in our tests on eight alloys of two metals, the mixing energy missed the measured or fitted one by 17 meV per atom on average, and by 48 in Cu–Au."}, "notes": ["In our tests on metals, r²SCAN made strong magnets' moments 14% too large on average, and gave moments to many that have no magnetic order, which can also shift a mixing energy.", "Without a U, r²SCAN's gap in a compound with moments on an open d shell can be several times too narrow, or missing.", "The distances are means over each shared site's 9 or 12 nearest atoms.", "Nb is spread evenly over 2 kinds of site, though real atoms may prefer one.", "The formation energy is relative to bcc V, bcc Nb and trigonal Se."], "caution": "Some of these results are doubtful; see the notes after them.", "structure": {"cell": {"a": 9.466, "c": 3.741}, "sites": [[{"Nb": 0.233, "V": 0.767}, "2a", 0, 0, 0], [{"Nb": 0.233, "V": 0.767}, "8h", 0.318, 0.3927, 0], ["Se", "8h", 0.0678, 0.2707, 0]], "relaxed_in": "r²SCAN", "starting_structure": "one between the relaxed Nb5Se4 and V5Se4, both begun in the structure of Nb5Se4, which is a calculated one from the Materials Project"}, "values": {"mixing_energy_meV_per_atom": 51.7, "interaction_parameter_eV_per_shared_site": 0.52, "formation_energy_eV_per_atom": -0.809, "net_spin_moment_μB_per_atom": null, "mean_sizes_of_spin_moments_in_atomic_spheres_μB": {"V": 1.7, "Nb": 0.31}, "density_g_per_cm3": 6.14, "volume_Å3_per_atom": 18.62, "volume_above_vegards_law_percent": 0.4, "mean_nearest_neighbour_distances_Å": {"Nb–Nb": 2.75, "Nb–V": 2.75, "Nb–Se": 2.7, "V–V": 2.78, "V–Se": 2.63}}, "ground_state": {"method": "r²SCAN", "program": "dft", "energy_above_hull_meV_per_atom": 128}, "notes_on_the_results": {"notes": ["Those differ slightly, which adds to the error of any difference between the runs, and can by itself fail a check.", "V5Se4 relaxes far from this structure, into space group C2/m, and the mixing energy and Vegard's law are taken from that form.", "Among measured and predicted phases the hull is of VSe (P6_3/mmc), Nb and Nb2Se (C2/m), and lies 76 meV per atom below those end members.", "The mixing energy takes the end members on the cell's own k-points, and would be 51.6 meV per atom with them on their usual meshes. In our tests on small cells of metals, the k-points left errors of up to 4 meV per atom in the mixing energy.", "The cell's spins were started in the antiferromagnetic order that was found for V5Se4. No other start was tried, so a lower state may exist, and a real alloy's spins may be disordered. The mixing energy is taken from each end member's own lowest state, which for Nb5Se4 has no moments.", "Of its spins, 1 of the 22 on V ended reversed.", "The cell's net moment of 0.11 μB per atom doesn't count as a value, since it depends on how this one arrangement shares the atoms between the two directions of spin.", "The structure is the supercell's average, in Nb5Se4's symmetry, and the atoms lie up to 0.22 Å from its sites. A learned potential took the relaxation's first steps, and DFT finished it."]}, "run_times": {"this_property": ["r²SCAN single point, 12 runs: from 7 s (9 atoms, 81 k-points, spin-polarised) to 3.0 min (18 atoms, 96 k-points, spin-polarised, light settings) on 4 vCPUs, summing to 6.9 min.", "r²SCAN relaxation (9 atoms, 324 k-points, 6 steps): 16 s on 4 vCPUs (Intel Xeon 6975P-C).", "r²SCAN single point with band energies (9 atoms, 324 k-points, bands at 180 k-points): 20 s on 4 vCPUs (AMD EPYC 9R45).", "The learned potential PET-OMat, first guess at the structure, which DFT may not use (9 atoms): 9 s on 4 vCPUs (AMD EPYC).", "r²SCAN single point, 5 runs (9 atoms, spin-polarised): from 40 s (81 k-points) to 4.2 min (180 k-points, light settings) on 4 vCPUs (Intel Xeon), summing to 8.9 min.", "r²SCAN relaxation, 12 runs (spin-polarised): from 15 s (9 atoms, 240 k-points, 2 steps) to 13 min (54 atoms, 48 k-points, 4 steps) on 16 vCPUs, summing to 19 min.", "r²SCAN single point, 12 runs (9 atoms): from 12 s (180 k-points, light settings) to 95 s (192 k-points, spin-polarised, light settings) on 4 vCPUs (Intel Xeon), summing to 7.3 min.", "r²SCAN single point, 22 runs (spin-polarised): from 6 s (18 atoms, 90 k-points, light settings) to 6.6 min (54 atoms, 96 k-points) on 16 vCPUs, summing to 15 min.", "r²SCAN single point with band energies, 2 runs (18 atoms, 324 k-points, spin-polarised): 70 s (bands at 30 k-points) and 73 s (bands at 205 k-points) on 16 vCPUs (Intel Xeon).", "The learned potential PET-OMat, relaxations of the shaken end members, with the choice of their supercell (54 atoms): 22 s on 4 vCPUs (AMD EPYC).", "icet and the learned potential PET-OMat, search for a special quasirandom structure, and its relaxation to start DFT from (54 atoms): 41 s on 4 vCPUs (AMD EPYC).", "r²SCAN relaxation, unconverged, 3 runs (54 atoms, 48 k-points, spin-polarised, 6 steps): 17 to 27 min each on 16 vCPUs, summing to 66 min.", "Together these used 29 vCPU-hours.", "Its runs, timed or not, include those on its pure end members."]}}